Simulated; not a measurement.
{"formula": "Sb2Se3", "space_group": "P2_1/m", "property": "infrared spectrum", "method": {"name": "r²SCAN+rVV10, from the harmonic vibrations at Γ and the Born charges, with the response to a field in r²SCAN", "program": "dft", "known_error": "In our tests of r²SCAN on 200 measured infrared and Raman lines of 41 crystals, half of the frequencies were within 1.6% and nine in ten within 7%, soft ones worst, but no intensity was compared with a measurement."}, "notes": ["By symmetry, the optical modes are 10Ag + 5Bg, seen in Raman spectra alone; and 4Au + 8Bu, seen in infrared spectra alone.", "The lines are at their harmonic, transverse frequencies, and a negative one is imaginary. Stability away from Γ wasn't calculated. Intensities are areas, averaged over directions and for a mole of the formula as it's written. A relative one has the largest as 100, and is null where symmetry forbids the line. Brackets give the direction of the field that is absorbed. Only the main shares of the kinetic energy are given. A line with no motion named may still stretch bonds.", "The values leave out spin–orbit coupling."], "caution": "Some of these results are doubtful; see the notes after them.", "structure": {"cell": {"a": 6.317, "b": 3.997, "c": 11.278, "beta": 97.17}, "sites": [["Sb", "2e", 0.18, 0.25, 0.1252], ["Sb", "2e", 0.2367, 0.25, 0.4706], ["Se", "2e", 0.5888, 0.25, 0.3703], ["Se", "2e", 0.7721, 0.25, 0.0504], ["Se", "2e", 0.9334, 0.25, 0.7043]], "relaxed_in": "r²SCAN+rVV10", "starting_structure": "a calculated one from the Open Quantum Materials Database"}, "values": {"infrared_active_lines": 12, "strongest_line_cm-1": null, "as_calculated_for_the_unstable_structure": {"strongest_line_cm-1": null, "its_intensity_km_per_mol": null, "total_intensity_km_per_mol": 3578, "highest_polar_longitudinal_frequency_cm-1": 224, "lines": [{"frequency_cm-1": -49, "symmetry": "Au (∥ b)", "relative_intensity": 100, "raman_active": false, "kinetic_energy": "Se 53%, Sb 47%", "motion": "stretches Sb–Se"}, {"frequency_cm-1": 34, "symmetry": "Bg", "relative_intensity": null, "raman_active": true, "kinetic_energy": "Sb 99%"}, {"frequency_cm-1": 35, "symmetry": "Au (∥ b)", "relative_intensity": 0, "raman_active": false, "kinetic_energy": "Sb 85%, Se 15%"}, {"frequency_cm-1": 40, "symmetry": "Bu (⊥ b)", "relative_intensity": 0, "raman_active": false, "kinetic_energy": "Sb 60%, Se 40%"}, {"frequency_cm-1": 41, "symmetry": "Ag", "relative_intensity": null, "raman_active": true, "kinetic_energy": "Sb 61%, Se 39%"}, {"frequency_cm-1": 58, "symmetry": "Bu (⊥ b)", "relative_intensity": 31, "raman_active": false, "kinetic_energy": "Sb 52%, Se 48%"}, {"frequency_cm-1": 62, "symmetry": "Bg", "relative_intensity": null, "raman_active": true, "kinetic_energy": "Sb 95%"}, {"frequency_cm-1": 73, "symmetry": "Ag", "relative_intensity": null, "raman_active": true, "kinetic_energy": "Sb 64%, Se 36%"}, {"frequency_cm-1": 90, "symmetry": "Bg", "relative_intensity": null, "raman_active": true, "kinetic_energy": "Se 97%", "motion": "stretches Sb–Se"}, {"frequency_cm-1": 95, "symmetry": "Bu (⊥ b)", "relative_intensity": 21, "raman_active": false, "kinetic_energy": "Se 69%, Sb 31%"}, {"frequency_cm-1": 95, "symmetry": "Ag", "relative_intensity": null, "raman_active": true, "kinetic_energy": "Se 66%, Sb 34%"}, {"frequency_cm-1": 104, "symmetry": "Ag", "relative_intensity": null, "raman_active": true, "kinetic_energy": "Sb 51%, Se 49%"}, {"frequency_cm-1": 105, "symmetry": "Au (∥ b)", "relative_intensity": 0, "raman_active": false, "kinetic_energy": "Se 85%", "motion": "stretches Sb–Se"}, {"frequency_cm-1": 115, "symmetry": "Bg", "relative_intensity": null, "raman_active": true, "kinetic_energy": "Se 98%"}, {"frequency_cm-1": 117, "symmetry": "Bu (⊥ b)", "relative_intensity": 8, "raman_active": false, "kinetic_energy": "Se 88%"}, {"frequency_cm-1": 121, "symmetry": "Ag", "relative_intensity": null, "raman_active": true, "kinetic_energy": "Se 73%, Sb 27%"}, {"frequency_cm-1": 134, "symmetry": "Au (∥ b)", "relative_intensity": 0, "raman_active": false, "kinetic_energy": "Se 97%"}, {"frequency_cm-1": 137, "symmetry": "Bg", "relative_intensity": null, "raman_active": true, "kinetic_energy": "Se 99%", "motion": "stretches Sb–Se"}, {"frequency_cm-1": 149, "symmetry": "Ag", "relative_intensity": null, "raman_active": true, "kinetic_energy": "Se 95%"}, {"frequency_cm-1": 152, "symmetry": "Ag", "relative_intensity": null, "raman_active": true, "kinetic_energy": "Se 65%, Sb 35%", "motion": "stretches Sb–Se"}, {"frequency_cm-1": 157, "symmetry": "Bu (⊥ b)", "relative_intensity": 4, "raman_active": false, "kinetic_energy": "Se 88%"}, {"frequency_cm-1": 176, "symmetry": "Ag", "relative_intensity": null, "raman_active": true, "kinetic_energy": "Sb 50%, Se 50%", "motion": "stretches Sb–Se"}, {"frequency_cm-1": 188, "symmetry": "Bu (⊥ b)", "relative_intensity": 4, "raman_active": false, "kinetic_energy": "Se 59%, Sb 41%", "motion": "stretches Sb–Se"}, {"frequency_cm-1": 202, "symmetry": "Ag", "relative_intensity": null, "raman_active": true, "kinetic_energy": "Se 65%, Sb 35%", "motion": "stretches Sb–Se"}, {"frequency_cm-1": 208, "symmetry": "Ag", "relative_intensity": null, "raman_active": true, "kinetic_energy": "Se 61%, Sb 39%", "motion": "stretches Sb–Se"}, {"frequency_cm-1": 209, "symmetry": "Bu (⊥ b)", "relative_intensity": 0, "raman_active": false, "kinetic_energy": "Se 55%, Sb 45%", "motion": "stretches Sb–Se"}, {"frequency_cm-1": 218, "symmetry": "Bu (⊥ b)", "relative_intensity": 2, "raman_active": false, "kinetic_energy": "Se 55%, Sb 45%", "motion": "stretches Sb–Se"}]}}, "ground_state": {"method": "r²SCAN+rVV10", "program": "dft", "energy_above_hull_meV_per_atom": 43, "magnetic_order": "none"}, "notes_on_the_results": {"notes": ["The mode at 49i cm⁻¹ would give the strongest line if its frequency were real. No line or strength counts as a value, since the structure is unstable.", "The Born charges, as means over directions and each element's atoms, are 5.25 for Sb and −3.50 for Se.", "An imaginary frequency means that in r²SCAN+rVV10 the crystal would distort along that vibration. Moving the atoms along the vibration at 49i cm⁻¹ would lower the space group to P2_1.", "The remaining notes are on the crystal's structure and ground state.", "The crystal's relaxation moved far from the starting structure.", "The crystal lies 43 meV per atom above another structure of this formula, a measured one (COD 1537807) in space group Pnma, whose strongest bonds, judged by their lengths, form chains.", "In r²SCAN+rVV10, a gap as narrow as this crystal's is often half the real one, or less."]}, "run_times": {"this_property": ["r²SCAN+rVV10 finite-difference Γ-point phonons with their ground state (10 atoms, 144 k-points): 2.3 min on 16 vCPUs (AMD EPYC).", "r²SCAN DFPT permittivity and Born charges with their ground state (10 atoms, 144 k-points, further k-points of its own for the field's response): 89 s on 16 vCPUs (AMD EPYC).", "Together these used 61 vCPU-minutes."]}}